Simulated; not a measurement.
{"reaction": "Pb(OEt)2 → PbH(OEt) + MeCHO", "what": "β-Hydride elimination from OEt in diethoxolead, in the gas", "ligands": {"OEt": "ethoxo"}, "about": "Each species is calculated as one uncharged molecule in vacuum, in its lowest form found, whatever its form in a real solid, liquid or vapour. Molecules are chosen to fill series, and some have never been made.", "series": ["β-Hydride elimination from OEt in M(OEt)2, in the gas", "β-Hydride elimination from X in PbX2, in the gas"], "method": {"program": "The DFT code, in Gaussian basis sets, with all electrons and scalar relativity (X2C).", "structures": "Shapes, conformers and spins were searched with the learned potential OrbMol-v2. The lowest few of each spin were then relaxed in PBE0-D3(BJ), which also gave the harmonic vibrations. That used x2c-TZVPPall on C and H, and the energies' basis on other atoms.", "energies": "Single points on those structures, each with a search for lower electronic states, in x2c-TZVPPall (quadruple zeta from K on) with added diffuse functions, and with no counterpoise correction. Open shells are unrestricted, and so is a singlet where that lowers it. Each species has the spin that is lowest in ωB97M-V, which is the main method. ωB97M(2) is a double hybrid.", "CCSD(T)": "On restricted Hartree–Fock orbitals, in x2c-TZVPPall, plus MP2's change on going to x2c-QZVPPall with added diffuse functions. Hf to Hg instead have cc-pwCVTZ-PP and cc-pwCVQZ-PP, with core potentials. The valence is correlated, with any shells just under it, and the rest is frozen. It isn't extrapolated to a complete basis.", "thermal_terms": "An ideal gas at 1 bar, of rigid rotors with PBE0-D3(BJ)'s unscaled harmonic vibrations. The entropy of modes under about 100 cm⁻¹ is damped by Grimme's formula. Only one conformer counts, so entropies and free energies of floppy molecules are rough. All the methods share these terms, and the spin–orbit shift.", "charges_and_bond_orders": "Intrinsic charges and spin populations come from the DFT code's own form of intrinsic atomic orbitals, and bond orders are Wiberg–Mayer indices in similar orbitals.", "spin_orbit_coupling": "Its shift is that of self-consistent two-component PBE0, in a triple-zeta basis with spin–orbit core potentials on heavy atoms. A light degenerate radical has its first-order lowering instead, and a free F, Cl or Br atom has its hydride's shift plus that lowering (an atom's from the DFT code's built-in PBE atom)."}, "check_against_measurements": "This kind of step is unchecked, as the check had no such case. On 16 measured enthalpies of reductive elimination (of H2, CH4, SiH4 or a halogen, mostly from groups 13 and 14), ωB97M-V is off by a mean of 11 kJ/mol (3.7%), and passes the marks that were set beforehand.", "check_of_the_search": "Of 139 random reactions that were searched again, with 2.5 times the effort and other random starts, 0 of 263 species and 2 of 32 saddles came out over 4 kJ/mol lower. The largest fall in a barrier was 41 kJ/mol (13%). The reaction enthalpies moved by a mean of 0.1 kJ/mol (0.04%). That leaves out 1 whose repeat hadn't ended.", "products_less_reactants": {"enthalpy_at_298_K_kJ_per_mol": {"ωB97M-V": 120.8, "PBE0-D3(BJ)": 127.5, "r²SCAN-D4": 131.3, "ωB97M(2)": 129.1, "CCSD(T)": 127.0}, "agreement": "The 5 values agree on its sign. They span 10 kJ/mol, or 9% of ωB97M-V's.", "its_parts_kJ_per_mol": {"ωB97M-V electronic energy": 149.6, "spin–orbit shift": -7.1, "PBE0-D3(BJ) zero-point energy": -23.0, "heating to 298 K": 1.4}, "PBE0-D3(BJ)_entropy_at_298_K_J_per_mol_K": 173, "ωB97M-V_Gibbs_energy_at_1_bar_kJ_per_mol": {"298 K": 69, "500 K": 31, "700 K": -7}, "D3(BJ)_dispersion's_part_of_PBE0's_value_kJ_per_mol": 9.3}, "barrier": {"path": "One step, in the reactant's spin, in which a hydrogen moves from the ligand's β carbon to the centre, through a four-membered ring. No other mechanism was searched, and one may be faster.", "search": "It's the lowest found in 32 tries with the learned potential OrbMol-v2, refined in PBE0-D3(BJ). It was followed downhill to both sides in PBE0-D3(BJ) too.", "check_against_measurements": "This reaction counts as unchecked, as the check had too few cases like it. A check on 9 measured activation energies (of β-hydride elimination from alkyls of B, Al and Ga, and of the decay of SiH4, Si2H6 and GeH4) missed its marks, as only 5 gave a saddle in PBE0. With ωB97M-V added for such saddles, 9 of the same cases give one, and ωB97M-V is off by a mean of 10 kJ/mol (6.3%), and most on Si2H6, whose saddle lies under its products. Its changes between like molecules are 83% off, and too few are clear for a verdict.", "notes": ["In enthalpy the saddle lies below the separate products, so parting those takes more than this barrier."], "from_the_separate_reactants_to_the_saddle_without_tunnelling": {"enthalpy_at_298_K_kJ_per_mol": {"ωB97M-V": 103.6, "PBE0-D3(BJ)": 101.7, "r²SCAN-D4": 98.6, "ωB97M(2)": 111.8, "CCSD(T)": 109.8}, "agreement": "The 5 values agree on its sign. They span 13 kJ/mol, or 13% of ωB97M-V's.", "its_parts_kJ_per_mol": {"ωB97M-V electronic energy": 122.4, "spin–orbit shift": -0.1, "PBE0-D3(BJ) zero-point energy": -17.9, "heating to 298 K": -0.8}, "PBE0-D3(BJ)_entropy_at_298_K_J_per_mol_K": -8, "ωB97M-V_Gibbs_energy_at_1_bar_kJ_per_mol": {"298 K": 106, "500 K": 106, "700 K": 106}, "D3(BJ)_dispersion's_part_of_PBE0's_value_kJ_per_mol": -2.9}, "saddle_in_PBE0-D3(BJ)": {"imaginary_wavenumber_cm⁻¹": 302, "breaking": [{"bond": "C–H", "length_Å": 1.945, "order": 0.17}, {"bond": "Pb–O", "length_Å": 2.444, "order": 0.27}], "forming": [{"bond": "Pb–H", "length_Å": 1.935, "order": 0.67}], "moving_hydrogen's_intrinsic_charge_e": -0.2, "centre's_intrinsic_charge_e": 0.79, "atoms_Å": "Pb 0.000 0.000 0.000; C 2.663 -0.016 -2.892; C 1.190 0.345 -2.863; O 0.474 -0.465 -1.976; H 2.789 -1.059 -3.186; H 3.112 0.106 -1.903; H 3.207 0.612 -3.603; H 0.767 0.216 -3.869; H 1.076 1.413 -2.614; C 2.103 2.847 1.430; C 2.181 1.731 0.443; O 2.247 0.539 0.796; H 3.128 3.066 1.752; H 1.687 3.748 0.982; H 1.530 2.554 2.308; H 2.467 2.008 -0.583; H 0.357 1.890 -0.211"}}, "rates": {"method": "Transition-state theory for this one path, with no tunnelling or recrossing. It's capped where the step or its reverse would outrun the collisions of hard spheres 5 Å across. It's the forward rate alone, in the high-pressure limit, so a small molecule at a reactor's pressure can be far slower, and a surface far faster. The rates aren't checked against measurements, and an error of 10 kJ/mol changes one 8-fold at 300 °C. The methods share their entropies, whose error can be tenfold too, and isn't in the spread.", "200 °C": {"log10_of_the_rate_per_s": {"ωB97M-V": 1.2, "PBE0-D3(BJ)": 1.5, "r²SCAN-D4": 1.8, "ωB97M(2)": 0.3, "CCSD(T)": 0.6}, "spread_across_methods_in_powers_of_ten": 1.5, "in_ωB97M-V": {"set_by": "the saddle", "ΔH_kJ_per_mol": 104, "log10_of_the_prefactor_of_exp(−ΔH/RT)_per_s": 12.7}}, "300 °C": {"log10_of_the_rate_per_s": {"ωB97M-V": 3.4, "PBE0-D3(BJ)": 3.6, "r²SCAN-D4": 3.8, "ωB97M(2)": 2.6, "CCSD(T)": 2.8}, "spread_across_methods_in_powers_of_ten": 1.2, "in_ωB97M-V": {"set_by": "the saddle", "ΔH_kJ_per_mol": 104, "log10_of_the_prefactor_of_exp(−ΔH/RT)_per_s": 12.9}}, "400 °C": {"log10_of_the_rate_per_s": {"ωB97M-V": 4.9, "PBE0-D3(BJ)": 5.0, "r²SCAN-D4": 5.3, "ωB97M(2)": 4.3, "CCSD(T)": 4.4}, "spread_across_methods_in_powers_of_ten": 1.0, "in_ωB97M-V": {"set_by": "the saddle", "ΔH_kJ_per_mol": 104, "log10_of_the_prefactor_of_exp(−ΔH/RT)_per_s": 13.0}}}, "species": [{"species": "Pb(OEt)2", "name": "diethoxolead", "formula": "C4H10O2Pb", "spin": "singlet", "spins_tried": ["singlet", "triplet"], "starts_relaxed": {"by the learned potential": 38, "by DFT, until clearly higher": 6}, "in_PBE0-D3(BJ)": {"bonds_to_the_centre": [{"ligand": "OEt", "count": 1, "distances_Å": {"Pb–O": 2.068}, "bond_order": 0.86, "relaxed_force_constant_N_per_m": 257, "ligand's_intrinsic_charge_e": -0.47}, {"ligand": "OEt", "count": 1, "distances_Å": {"Pb–O": 2.091}, "bond_order": 0.79, "relaxed_force_constant_N_per_m": 240, "ligand's_intrinsic_charge_e": -0.5}], "angles_degrees": {"O–Pb–O": [93]}, "centre's_charge_e": {"intrinsic": 0.96, "Bader": 1.24}, "dipole_moment_D": 2.67, "highest_filled_level_eV": -7.14, "orbital_gap_eV": 5.08, "zero_point_energy_kJ_per_mol": 364.4, "entropy_at_298_K_J_per_mol_K": 437, "strongest_harmonic_infrared_bands_[cm⁻¹,km/mol]": [[1093, 145], [1128, 165], [1140, 149], [2931, 94], [3005, 139]], "atoms_Å": "Pb 0.000 0.000 0.000; C 2.910 -0.750 -2.301; C 1.515 -0.302 -2.685; O 0.539 -0.826 -1.818; H 2.965 -1.840 -2.263; H 3.180 -0.348 -1.322; H 3.646 -0.392 -3.026; H 1.278 -0.655 -3.696; H 1.483 0.794 -2.704; C 2.797 2.564 1.427; C 1.435 2.621 0.766; O 1.302 1.623 -0.207; H 3.583 2.642 0.675; H 2.919 3.379 2.145; H 2.930 1.617 1.957; H 1.303 3.600 0.287; H 0.654 2.555 1.543"}}, {"species": "PbH(OEt)", "name": "ethoxohydridolead", "formula": "C2H6OPb", "spin": "singlet", "spins_tried": ["singlet", "triplet"], "starts_relaxed": {"by the learned potential": 38, "by DFT, until clearly higher": 6}, "in_PBE0-D3(BJ)": {"bonds_to_the_centre": [{"ligand": "H", "count": 1, "distances_Å": {"Pb–H": 1.864}, "bond_order": 0.94, "relaxed_force_constant_N_per_m": 143, "ligand's_intrinsic_charge_e": -0.2}, {"ligand": "OEt", "count": 1, "distances_Å": {"Pb–O": 2.075}, "bond_order": 0.89, "relaxed_force_constant_N_per_m": 256, "ligand's_intrinsic_charge_e": -0.45}], "angles_degrees": {"H–Pb–O": [93]}, "centre's_charge_e": {"intrinsic": 0.65, "Bader": 1.0}, "dipole_moment_D": 1.68, "highest_filled_level_eV": -6.92, "orbital_gap_eV": 4.5, "zero_point_energy_kJ_per_mol": 195.6, "entropy_at_298_K_J_per_mol_K": 349, "strongest_harmonic_infrared_bands_[cm⁻¹,km/mol]": [[513, 83], [1093, 51], [1134, 147], [1560, 525], [2982, 66]], "atoms_Å": "Pb 0.000 0.000 0.000; H -1.555 0.784 0.665; C -3.065 -2.011 -1.488; C -2.361 -0.732 -1.890; O -0.982 -0.807 -1.640; H -2.618 -2.868 -1.993; H -2.985 -2.169 -0.409; H -4.126 -1.970 -1.747; H -2.503 -0.558 -2.965; H -2.816 0.118 -1.361"}}, {"species": "MeCHO", "name": "acetaldehyde", "formula": "C2H4O", "smiles": "CC=O", "spin": "singlet"}], "run_times": ["search over shapes, conformers and spins, with the learned potential OrbMol-v2, 3 runs (7 to 17 atoms): 18 to 104 s each on 4 vCPUs (AMD EPYC, Intel Xeon).", "PBE0-D3(BJ) relaxations and vibrations, in the DFT code (17 atoms): 886 s on 8 vCPUs (AMD EPYC).", "single points in four functionals, with PBE0's charges and bond orders, in the DFT code, 2 runs (17 atoms): 172 to 220 s each on 8 vCPUs (AMD EPYC).", "PBE0-D3(BJ) relaxations and vibrations, in the DFT code, 2 runs (7 to 10 atoms): 23 to 653 s each on 4 vCPUs (AMD EPYC, Intel Xeon).", "single points in four functionals, with PBE0's charges and bond orders, in the DFT code, 2 runs (7 to 10 atoms): 18 to 185 s each on 4 vCPUs (AMD EPYC).", "PBE0 single points without and with spin–orbit coupling, in the DFT code, 2 runs (17 atoms): 14 to 17 s each on 8 vCPUs (AMD EPYC).", "CCSD(T) in a triple-zeta basis, and MP2 in a quadruple-zeta one, in the DFT code, 3 runs (10 to 17 atoms): 32 to 337 s each on 16 vCPUs (AMD EPYC).", "PBE0 single points without and with spin–orbit coupling, in the DFT code, 2 runs (7 to 10 atoms): 4 to 13 s each on 4 vCPUs (AMD EPYC).", "CCSD(T) in a triple-zeta basis, and MP2 in a quadruple-zeta one, in the DFT code (7 atoms): 10 s on 4 vCPUs (AMD EPYC).", "search for the saddle point, with the learned potential OrbMol-v2 (17 atoms): 278 s on 4 vCPUs (AMD EPYC).", "PBE0-D3(BJ) saddle search and vibrations, in the DFT code (17 atoms): 670 s on 8 vCPUs (AMD EPYC)."]}